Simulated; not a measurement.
{"formula": "Ba3Ho4O9", "space_group": "R32", "property": "surface energy and band edges", "of": {"face": "(0 1 -1 2)", "termination": "half a plane of BaO, with O at 0.61 Å beneath it as cut"}, "method": {"name": "r²SCAN on a slab", "program": "our DFT code"}, "notes": ["The cut leaves half of one plane on each side, and a face that ends in a whole plane can have very different values.", "The slab is bare and stoichiometric. A learned potential (PET-OMat) chose its cut and starting positions, from which r²SCAN relaxed it, with its middle held.", "The remaining notes are on the crystal's structure and ground state.", "Ho is calculated as trivalent, with its 4f electrons held in the core, so their moment and levels are left out. Its PAW file is pslibrary's, regenerated with an added f projector that was set by agreement with VASP.", "The gap in r²SCAN is usually too narrow, but the 4f levels that are left out, above all Pr's and Tb's, can really lie inside a wide gap, and make the real one narrower still."], "caution": "Some of these results are doubtful; see the notes after them.", "values": {"surface_energy_J_per_m2": null, "ionisation_energy_eV": null, "electron_affinity_eV": null}, "structure": {"cell": {"a": 6.066, "c": 25.263}, "sites": [["Ba", "3a", 0, 0, 0], ["Ba", "6c", 0, 0, 0.4174], ["Ho", "6c", 0, 0, 0.1568], ["Ho", "6c", 0, 0, 0.2819], ["O", "9d", 0.4393, 0, 0], ["O", "18f", 0.0135, 0.5643, 0.4438]], "relaxed_in": "r²SCAN", "starting_structure": "a calculated one from the Materials Project", "slab": {"atoms": 160, "thickness_A": 24.3, "surface_cell": {"a": 6.07, "b": 18.24, "gamma": 90.0}}}, "ground_state": {"method": "r²SCAN", "program": "our DFT code", "energy_above_hull_meV_per_atom": 24, "magnetic_order_without_4f_moments": "none"}, "notes_on_the_results": {"notes": ["More than 3.5 Å below the face, neighbouring atoms move 0.7 Å against each other as the slab relaxes, so it may no longer be a piece of this crystal. So its figures are unreliable, and none is given as a value.", "The cut breaks 12.7 Ba–O (2.66 to 3.35 Å) and 5.4 Ho–O (2.19 to 2.21 Å) bonds per nm², besides 5.4 Ba–O (3.40 to 3.45 Å) contacts, for the two new faces together.", "The remaining notes are on the crystal's structure and ground state.", "The crystal's relaxation began in space group R3 with 16 atoms in the primitive cell, and ended within 0.03 Å of the higher symmetry of space group R32.", "The crystal lies 24 meV per atom above another structure of this formula, one from our own calculations in space group R-3c."], "on_the_method": {"known_error": "None applies, since it gives no value."}}, "run_times": {"this_property": ["The learned potential PET-OMat, first guess at the structure, which DFT may not use (16 atoms): 8 s on 4 vCPUs (AMD EPYC).", "The learned potential PET-OMat, screening and relaxations of candidate slabs, 3 runs (at most 128 atoms): from 74 s (1 face) to 11 min (14 faces) on 16 vCPUs (AMD EPYC), summing to 14 min.", "Our DFT code, r²SCAN single point, 8 runs (cell with vacuum): from 13 s (48 atoms, 16 k-points) to 3.3 min (160 atoms, 8 k-points) on 16 vCPUs (AMD EPYC), summing to 8.4 min.", "Our DFT code, r²SCAN single point, 7 runs: from 18 s (32 atoms, 4 k-points, cell with vacuum) to 63 s (32 atoms, 40 k-points) on 4 vCPUs (AMD EPYC), summing to 3.6 min.", "Our DFT code, r²SCAN relaxation in a fixed cell, 8 runs (cell with vacuum): from 19 s (32 atoms, 9 k-points, 7 steps) to 4.1 min (160 atoms, 3 k-points, 10 steps) on 16 vCPUs (AMD EPYC), summing to 8.7 min.", "Our DFT code, r²SCAN single point with band energies, 4 runs (cell with vacuum): from 23 s (48 atoms, 16 k-points, bands at 8 k-points) to 5.8 min (160 atoms, 8 k-points, bands at 11 k-points) on 16 vCPUs (AMD EPYC), summing to 8.9 min.", "Our DFT code, r²SCAN single point with band energies, 2 runs (16 atoms, bands at 1 k-point): 7 s (25 k-points) and 7 s (32 k-points) on 4 vCPUs (AMD EPYC).", "Our DFT code, HSE06 single point with band energies (16 atoms, 25 k-points, bands at 5 k-points): 2.1 min on 16 vCPUs (AMD EPYC).", "Our DFT code, HSE06 single point, 2 runs (32 atoms, 4 k-points, cell with vacuum): 2.7 to 4.9 min each on 16 vCPUs (AMD EPYC).", "Together these used 13 vCPU-hours.", "These runs were for 4 cuts of its faces together."]}}